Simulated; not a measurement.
{"formula": "Rb2KMn3Br9", "space_group": "R-3m", "property": "band gap", "method": {"name": "HSE06, without phonons or spin–orbit coupling", "program": "dft"}, "notes": ["Whether the gap is direct is judged in the zone of the magnetic cell, which is twice as large as the crystal's primitive cell and folds its bands.", "Excitations within a partly filled d shell can absorb light far below this gap.", "The remaining notes are on the crystal's structure and ground state.", "r²SCAN+U+rVV10 can choose the wrong magnetic order, or give one to a crystal that really has none."], "structure": {"cell": {"a": 7.448, "c": 28.423}, "sites": [["Rb", "6c", 0, 0, 0.2245], ["K", "3a", 0, 0, 0], ["Mn", "3b", 0, 0, 0.5], ["Mn", "6c", 0, 0, 0.3878], ["Br", "9e", 0.5, 0, 0], ["Br", "18h", 0.1666, 0.8334, 0.5563]], "relaxed_in": "r²SCAN+U+rVV10 (U = 1.7 eV on Mn)", "starting_structure": "a calculated one, made by putting other elements into a structure from the Materials Project or the Crystallography Open Database and relaxing it with the learned potential PET-OMat"}, "values": {"band_gap_eV": 4.55, "gap_type": "direct", "least_direct_gap_eV": 4.55, "sizes_of_the_largest_moments_within_atomic_spheres_μB": {"Mn": 4.53}}, "ground_state": {"method": "r²SCAN+U+rVV10", "program": "dft", "energy_above_hull_meV_per_atom": 22, "band_gap_eV": 3.92, "magnetic_order": "antiferromagnetic"}, "notes_on_the_results": {"on_the_method": {"known_error": "We have no test on such salts of divalent manganese, and in our tests on ten ionic halides without moments, to which it gave 4 to 6 eV, HSE06 was 1.1 to 2.6 eV narrower than the measured band gap."}}, "run_times": {"this_property": ["HSE06 single point with band energies (30 atoms, 16 k-points, bands at 2 k-points, spin-polarised): 1.8 min on 32 vCPUs (Intel Xeon)."]}}